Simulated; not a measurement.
{"formula": "ZrNiPtZn", "space_group": "F-43m", "property": "relaxed structure and formation energy", "method": {"name": "r²SCAN", "program": "dft", "known_error": "On magnetic metals in our tests, it missed measured formation enthalpies by 0.08 eV per atom and volumes by 2% on average. Its competing phases and elements may have used any of our builds. Put on one zero, their energies agreed within 0.13 meV per atom in nine of ten, but about one magnetic run in fifty ended in another state."}, "notes": ["A learned potential took the relaxation's first steps, and DFT finished it. No distortion of lower symmetry was looked for, except any that an order of spins or orbitals brings, so the crystal may be unstable against one.", "The values with spin–orbit coupling rest on a further run, with no atom moved and the spins started along c. All the others leave it out.", "The hull is built from a list of measured and predicted phases of these elements, in the same method. Most of those were relaxed by a learned potential and then loosely by DFT, which in a few left the potential's cell as it was.", "In our tests the cohesive energies of 22 transition metals missed by 0.4 eV per atom on average, and a compound carries its elements' errors in proportion.", "The states at the Fermi level are averaged over about 0.1 eV.", "The formation energy is relative to ω-Zr (lower in r²SCAN than its usual form), ferromagnetic fcc Ni, fcc Pt and hcp Zn.", "Our list of phases has no other structure of this formula, so none was compared."], "caution": "Some of these results are doubtful; see the notes after them.", "values": {"formation_energy_eV_per_atom": -0.655, "energy_above_hull_meV_per_atom": 82, "cohesive_energy_eV_per_atom": 5.03, "band_gap_eV": 0.0, "states_at_fermi_level_per_eV_per_atom": 0.4, "unenhanced_sommerfeld_coefficient_mJ_per_K2_per_mol_of_atoms": 0.95, "density_g_per_cm3": 11.11, "volume_Å3_per_atom": 15.33, "magnetic_order": "antiferromagnetic", "kind_of_order_is_decided_in_this_method": true, "net_moment_μB_per_formula_unit": 0.0, "formation_energy_with_spin_orbit_eV_per_atom": -0.647, "band_gap_with_spin_orbit_eV": 0.0, "states_at_fermi_level_with_spin_orbit_per_eV_per_atom": 0.37, "dimensions_of_bonding": 3, "is_polar": false, "nearest_neighbours_Å": {"Ni–Zn": 2.71, "Zr–Ni": 2.71, "Zr–Pt": 2.71}, "neighbours": {"Zr": "4 Ni at 2.71 Å, 4 Pt at 2.71 Å and 6 Zn at 3.13 Å", "Ni": "4 Zr at 2.71 Å, 4 Zn at 2.71 Å and 6 Pt at 3.13 Å", "Pt": "4 Zr at 2.71 Å, 4 Zn at 2.71 Å and 6 Ni at 3.13 Å", "Zn": "4 Ni at 2.71 Å, 4 Pt at 2.71 Å and 6 Zr at 3.13 Å"}, "lowest_mixture_of_other_formulas": [{"formula": "ZrNi4Zn", "space_group": "F-43m", "share_of_atoms": 0.375, "formation_energy_eV_per_atom": -0.399, "structure_is_from": "the Materials Project"}, {"formula": "ZrPtZn", "space_group": "Cmcm", "share_of_atoms": 0.375, "formation_energy_eV_per_atom": -0.914, "structure_is_from": "Alexandria"}, {"formula": "ZrPt2Zn", "space_group": "Pmmn", "share_of_atoms": 0.25, "formation_energy_eV_per_atom": -0.978, "structure_is_from": "OQMD"}], "energy_above_that_mixture_meV_per_atom": 82}, "structure": {"cell": {"a": 6.26}, "sites": [["Zr", "4a", 0, 0, 0], ["Ni", "4c", 0.25, 0.25, 0.25], ["Pt", "4d", 0.75, 0.75, 0.75], ["Zn", "4b", 0.5, 0.5, 0.5]], "relaxed_in": "r²SCAN", "before_relaxation": {"source": "a calculated one from the Open Quantum Materials Database", "space_group": "F-43m", "cell": {"a": 6.311}, "sites": [["Zr", "4a", 0, 0, 0], ["Ni", "4c", 0.25, 0.25, 0.25], ["Pt", "4d", 0.75, 0.75, 0.75], ["Zn", "4b", 0.5, 0.5, 0.5]]}}, "notes_on_the_results": {"notes": ["Only some starts reach its moments, and DFT often gives such a metal moments that the real one lacks, so this one's may not be real."]}, "run_times": {"relaxation_and_ground_state": ["The learned potential PET-OMat, first guess at the structure, which DFT may not use (4 atoms): 8 s on 4 vCPUs (Intel Xeon).", "r²SCAN single point, 8 runs: from 5 s (4 atoms, 8×8×8 k-mesh, light settings) to 17 s (8 atoms, 256 k-points, spin-polarised, light settings) on 4 vCPUs, summing to 77 s.", "r²SCAN single point (8 atoms, 1,728 k-points, spin-polarised): 20 s on 16 vCPUs (Intel Xeon).", "r²SCAN relaxation, 4 runs (4 atoms): from 7 s (9×9×9 k-mesh, 4 steps) to 18 s (3,456 k-points, 4 steps) on 4 vCPUs, summing to 47 s.", "r²SCAN single point with band energies (8 atoms, 1,728 k-points, bands at 180 k-points, spin-polarised): 29 s on 16 vCPUs (Intel Xeon).", "r²SCAN single point with density of states (8 atoms, 196 k-points, 1,568-point k-mesh for the density of states, spin-polarised): 18 s on 16 vCPUs (Intel Xeon).", "r²SCAN+SOC single point with density of states (8 atoms, 196 k-points, 1,568-point k-mesh for the density of states): 76 s on 16 vCPUs (Intel Xeon).", "Together these used 47 vCPU-minutes."]}}